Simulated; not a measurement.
{"formula": "AgCuAlF6", "space_group": "C2/c", "property": "a calculation that gave no result", "of": {"calculation": "magnetocrystalline anisotropy", "settings": {"functional": "r2SCAN", "self-consistent": false}}, "method": {"name": "magnetocrystalline anisotropy, for the crystal as relaxed in r²SCAN+U (U = 3 eV on Cu)", "program": "dft"}, "notes": ["The remaining notes are on the crystal's structure and ground state.", "In our tests on five chlorides and bromides, the gap in r²SCAN with a U was up to 1.5 eV too narrow. We have tested no fluoride, whose gap may be several eV too narrow.", "r²SCAN+U can choose the wrong magnetic order, or give one to a crystal that really has none.", "Where Cu is beyond divalent, the gap and the moments can be false: r²SCAN with a U gave both to LaCuO₃, whose films are paramagnetic metals (Wang et al., arXiv:2504.07369, 2025).", "With a U, an order of the d orbitals can distort a crystal far more than it really does."], "caution": "The crystal's structure or ground state is in some doubt; see the notes after the results.", "structure": {"cell": {"a": 5.06, "b": 9.031, "c": 10.303, "beta": 90.49}, "sites": [["Ag", "4a", 0, 0, 0], ["Cu", "4e", 0, 0.329, 0.25], ["Al", "4e", 0, 0.6631, 0.25], ["F", "8f", 0.1384, 0.4819, 0.6526], ["F", "8f", 0.1763, 0.1932, 0.656], ["F", "8f", 0.2169, 0.1781, 0.1439]], "relaxed_in": "r²SCAN+U (U = 3 eV on Cu)", "starting_structure": "a calculated one from the Alexandria database"}, "ground_state": {"method": "r²SCAN+U", "program": "dft", "energy_above_hull_meV_per_atom": 43, "magnetic_order": "antiferromagnetic", "kind_of_order_is_decided_in_this_method": false}, "notes_on_the_results": {"notes": ["The anisotropy is not settled, since second variation couldn't be solved, and self-consistent runs alone aren't made for an order of so low a symmetry. The finest k-mesh has 75 points, with a smearing of 0.05 eV.", "The remaining notes are on the crystal's structure and ground state.", "The crystal's relaxation began in space group P-31c with 18 atoms in the primitive cell, and didn't keep that symmetry.", "The magnetic order is undecided, since the lowest states are too close to rank with confidence.", "The gap depends on the order: in r²SCAN+U and on the same k-points, another state, with a net moment of 1.0 μB per formula unit, has a gap that is 0.06 eV narrower."]}, "run_times": {"this_calculation": ["r²SCAN single point with force-theorem magnetic anisotropy, stopped by an error (18 atoms, 48 k-points, spin-polarised): 45 s on 16 vCPUs (AMD EPYC).", "r²SCAN single point (18 atoms, 48 k-points, spin-polarised): 69 s on 4 vCPUs (AMD EPYC).", "r²SCAN single point (18 atoms, 75 k-points, spin-polarised): 30 s on 16 vCPUs (AMD EPYC).", "pymatgen, Ewald sums of magnetic dipoles: 2 s on 4 vCPUs (AMD EPYC).", "Together these used 25 vCPU-minutes."]}}